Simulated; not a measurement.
{"formula": "Sr2LaNbO6", "space_group": "P2_1/c", "property": "elastic stiffness", "method": {"name": "r²SCAN, from the stresses under strains of about 1% with the atoms relaxed, at 0 K", "program": "dft", "known_error": "In our tests of r²SCAN on semiconductors and insulators without moments, the bulk modulus was typically 6% from the measured one (167 crystals), and the shear modulus 4%, mostly too high (57)."}, "notes": ["The constants are the independent ones, in Voigt's notation, with x along a and y in the plane of a and b.", "The first three moduli are a polycrystal's, as Hill's means of Reuss's and Voigt's bounds, and they give the sound speeds and the Debye temperature. The hydrostatic bulk modulus is a single crystal's, in the limit of zero pressure. The minimum conductivity is Cahill's estimate of what vibrations alone would carry in the same solid fully disordered, at high temperature, and isn't the crystal's.", "An elastically stable crystal can still have unstable vibrations.", "The remaining notes are on the crystal's structure and ground state.", "In a wide-gap oxide of Ti, V, Nb, Ta, Mo or W, the gap in r²SCAN is typically 0 to 15% below the measured edge of absorption, by our tests."], "caution": "The crystal's structure or ground state is in some doubt; see the notes after the results.", "structure": {"cell": {"a": 5.887, "b": 6.072, "c": 10.249, "beta": 124.71}, "sites": [["Sr", "4e", 0.2609, 0.0475, 0.7475], ["La", "2a", 0, 0, 0], ["Nb", "2d", 0.5, 0, 0.5], ["O", "4e", 0.1738, 0.042, 0.2749], ["O", "4e", 0.2743, 0.6825, 0.0484], ["O", "4e", 0.3832, 0.2281, 0.0606]], "relaxed_in": "r²SCAN", "starting_structure": "a calculated one from the Alexandria database"}, "values": {"bulk_modulus_GPa": 132, "shear_modulus_GPa": 57.8, "young_modulus_GPa": 151, "poisson_ratio": 0.31, "elastically_stable": true, "elastic_constants_GPa": {"C11": 200, "C12": 113, "C13": 85.0, "C22": 217, "C23": 80.0, "C33": 219, "C44": 61.3, "C55": 51.5, "C66": 66.2, "C15": -3.2, "C25": 15.4, "C35": -15.5, "C46": 9.4}, "density_g_per_cm3": 5.55, "hydrostatic_bulk_modulus_GPa": 132, "bulk_modulus_bounds_GPa": [132, 132], "shear_modulus_bounds_GPa": [55.9, 59.7], "universal_anisotropy_index": 0.34, "bulk_over_shear_modulus": 2.29, "young_moduli_along_x_y_z_GPa": [130, 140, 170], "linear_compressibilities_along_x_y_z_per_TPa": [2.57, 2.21, 2.79], "longitudinal_sound_speed_km_per_s": 6.14, "transverse_sound_speed_km_per_s": 3.23, "mean_sound_speed_km_per_s": 3.61, "debye_temperature_K": 435, "minimum_lattice_thermal_conductivity_W_per_m_K": 1.1}, "ground_state": {"method": "r²SCAN", "program": "dft", "energy_above_hull_meV_per_atom": 16, "magnetic_order": "none"}, "notes_on_the_results": {"notes": ["The remaining notes are on the crystal's structure and ground state.", "Learned potentials relaxed some other structures of this formula and put them higher, and DFT didn't calculate them, so one may still be lower."]}, "run_times": {"this_property": ["r²SCAN relaxation in a fixed cell for the elastic constants, 9 runs (20 atoms, 72 k-points): from 7 s (1 step) to 18 s (5 steps) on 16 vCPUs (AMD EPYC), summing to 2.0 min."]}}